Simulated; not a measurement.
{"formula": "CsSr2TaO5", "space_group": "Immm", "property": "relaxed structure and formation energy", "method": {"name": "r²SCAN", "program": "dft", "known_error": "On oxides and halides in our tests, it missed measured formation enthalpies by 0.07 eV per atom and volumes by 1% on average. Its competing phases and elements may have used any of our builds. Put on one zero, their energies agreed within 0.13 meV per atom in nine of ten, but about one magnetic run in fifty ended in another state."}, "notes": ["A learned potential took the relaxation's first steps, and DFT finished it. No distortion of lower symmetry was looked for, except any that an order of spins or orbitals brings, so the crystal may be unstable against one.", "The values with spin–orbit coupling rest on a further run, with no atom moved. All the others leave it out.", "The hull is built from a list of measured and predicted phases of these elements, in the same method. Most of those were relaxed by a learned potential and then loosely by DFT, which in a few left the potential's cell as it was.", "In our tests the cohesive energies of 22 transition metals missed by 0.4 eV per atom on average, and a compound carries its elements' errors in proportion.", "A label such as O1 counts that element's sites, in the structure's order.", "The formation energy is relative to bcc Cs, fcc Sr (ferromagnetic in r²SCAN, unlike the real metal; the moments lower that metal by about 8 meV per Sr atom), bcc Ta and O₂ molecules.", "Our list of phases has no other structure of this formula, so none was compared.", "In a wide-gap oxide of Ti, V, Nb, Ta, Mo or W, the gap in r²SCAN is typically 0 to 15% below the measured edge of absorption, by our tests."], "values": {"formation_energy_eV_per_atom": -2.978, "energy_above_hull_meV_per_atom": 7, "cohesive_energy_eV_per_atom": 5.92, "band_gap_eV": 3.93, "gap_is_direct": false, "least_direct_gap_eV": 4.0, "density_g_per_cm3": 6.37, "volume_Å3_per_atom": 16.49, "magnetic_order": "none", "formation_energy_with_spin_orbit_eV_per_atom": -2.977, "band_gap_with_spin_orbit_eV": 3.84, "least_direct_gap_with_spin_orbit_eV": 3.91, "dimensions_of_bonding": 3, "is_polar": false, "nearest_neighbours_Å": {"Ta–O": 2.0, "Sr–O": 2.49, "Cs–O": 3.14}, "neighbours": {"Cs": "10 O (8 at 3.14 and 2 at 3.22 Å)", "Sr": "7 O (2 at 2.49, 1 at 2.56 and 4 at 2.66 Å)", "Ta": "6 O (4 at 2.00 and 2 at 2.03 Å) [TaO₆ octahedron, angles 84 to 96°]", "O1": "2 Ta at 2.03 Å (180° apart), 2 Sr at 2.56 Å and 2 Cs at 3.22 Å", "O2": "1 Ta at 2.00 Å, 3 Sr (1 at 2.49 and 2 at 2.66 Å) and 2 Cs at 3.14 Å"}, "shortest_distances_of_other_pairs_Å": {"Sr–Ta": 3.27, "Cs–Sr": 3.72, "Cs–Ta": 3.81, "Sr–Sr": 3.85}, "lowest_mixture_of_other_formulas": [{"formula": "Sr6Ta2O11", "space_group": "P1", "share_of_atoms": 0.704, "formation_energy_eV_per_atom": -3.219, "structure_is_by_analogy": true}, {"formula": "Cs3TaO4", "space_group": "Pnma", "share_of_atoms": 0.296, "formation_energy_eV_per_atom": -2.432, "structure_is_from": "Alexandria"}], "energy_above_that_mixture_meV_per_atom": 7}, "structure": {"cell": {"a": 4.056, "b": 6.447, "c": 11.35}, "sites": [["Cs", "2a", 0, 0, 0], ["Sr", "4j", 0.5, 0, 0.2744], ["Ta", "2c", 0.5, 0.5, 0], ["O", "2d", 0.5, 0, 0.5], ["O", "8l", 0, 0.2077, 0.3694]], "relaxed_in": "r²SCAN", "before_relaxation": {"source": "a guess, made by putting other elements into another crystal's structure, and relaxing or resizing it with learned potentials", "space_group": "Immm", "cell": {"a": 4.057, "b": 6.443, "c": 11.364}, "sites": [["Cs", "2a", 0, 0, 0], ["Sr", "4j", 0.5, 0, 0.2747], ["Ta", "2c", 0.5, 0.5, 0], ["O", "2d", 0.5, 0, 0.5], ["O", "8l", 0, 0.2072, 0.3691]]}}, "notes_on_the_results": {"notes": ["Through its 7 O, Sr shares faces with 2 Ta, edges with 6 Sr, and corners with 1 Sr and 2 Ta. Through its 6 O, Ta shares faces with 4 Sr, and corners with 4 Sr and 2 Ta (Ta–O–Ta 180°). That count leaves out Cs.", "The relaxed crystal is itself among the listed phases, one built by analogy with a form of KSr₂TaO₅.", "No moments survive from a start with parallel spins.", "The band gap is indirect, from a point near k = (0.23, 0, 1) to Γ. The least direct gap lies at Γ. Here k is in the reciprocal axes of the conventional cell."]}, "run_times": {"relaxation_and_ground_state": ["The learned potential PET-MAD, first guess at the structure, which DFT may not use (9 atoms): 11 s on 4 vCPUs (AMD EPYC).", "r²SCAN single point, 3 runs (9 atoms): from 6 s (45 k-points) to 28 s (240 k-points) on 4 vCPUs (Intel Xeon), summing to 43 s.", "r²SCAN relaxation (9 atoms, 72 k-points, 4 steps): 9 s on 4 vCPUs (Intel Xeon).", "r²SCAN single point with band energies, 4 runs (9 atoms, 72 k-points): from 9 s (bands at 10 k-points) to 15 s (bands at 97 k-points) on 4 vCPUs (Intel Xeon), summing to 46 s.", "r²SCAN+SOC single point with band energies (9 atoms, 45 k-points, bands at 10 k-points): 17 s on 4 vCPUs (Intel Xeon).", "Together these used 8.4 vCPU-minutes."]}}